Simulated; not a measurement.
{"material": "amorphous Hf₀.₈Sr₀.₂O₁.₅₄N₀.₁₇ on GaN", "family": "amorphous insulators on GaN and silicon carbide", "design": {"channel": "GaN", "host": "Hf", "guest": "Sr", "share": 0.2, "nitrogen": 0.1}, "what": "one periodic stack of amorphous Hf₀.₈Sr₀.₂O₁.₅₄N₀.₁₇ and GaN(0001), with two interfaces", "formula": "Ga120Hf32Sr8H18N128O69", "method": "Quenched from the melt with the learned potential PET-MAD, and partly relaxed in r²SCAN with the channel's inner planes held. The barriers use this stack's line-up, HSE06 edges for the channel, and dielectric-dependent PBE0 edges for the vibrating glass. The channel is two mirrored halves, whose backs are capped with hydrogen and face each other across a gap.", "check_against_measurements": {"summary": "Barriers for holes were compared with 18 photoemission values from three groups, mostly of simple oxides on GaN. A change of insulator within one group's values was 0.63 eV off, against 1.03 eV for predicting no change, but among the metal oxides alone it was hardly better than predicting no change. Barriers for electrons failed the same check (1.6 eV off, no better than no change), and oxynitrides, the interface's own dipole and the other properties are unchecked.", "properties": {"barrier for holes": {"bar": "missed, with an error in a change of 0.63 eV, where 0.5 was allowed and predicting no change gives 1.03", "least_change_taken_as_resolved": "0.65 eV"}}, "failed": {"barrier for electrons": "an error in a change of 1.63 eV, against a bar of 0.50 and 1.60 for predicting no change"}}, "known_limit": "Against 12 measured cases on GaN and SiC, ten of this method's conduction edges were within about 0.8 eV, as often high as low. MgO's was about 3 eV too low, and that of an oxide of Al and Ti 1.5 eV too high. So a change in the barrier for electrons between insulators was no better than predicting none.", "caveats": ["By our own rule, a cell is partly crystallised if its cations' strongest Bragg peak is over half a perfect crystal's. Glassy ones have 0.15 to 0.4 of it, and some lie between.", "The hybrid's gaps of these glasses can miss those of real films by about 2 eV either way. Silica's is 9.9 eV against a measured 8.9 (Afanas'ev and Stesmans, 2000), and MgO's barriers on GaN are 2.3 eV for holes and 0.1 for electrons, against a measured 1.2 and 2.8 (Supardan and colleagues, 2019)."], "against_photoemission": "This very pair wasn't compared. In the check's HfO₂ on GaN, the barrier for holes is 0.31 eV above the median of 2 series of measurements (whose values span 1.3 eV). Nitrogen moves the valence edge, and this design may miss by another amount.", "quench_ps": 13.8, "partly_crystallised": false, "strongest_bragg_peak_of_the_cations": 0.262, "barriers_ev": {"electrons": 1.782, "holes": 0.381}, "r2scan_gap_at_one_k_point_ev": 1.558, "largest_force_left_ev_angstrom": 0.101, "structure_from_learned_potential": {"lattice_angstrom": [[9.567, 5.524, 0.0], [-9.567, 5.524, 0.0], [0.0, 0.0, 47.659]], "sites_fractional": [["Ga", 0.9986, 0.5018, 0.589], ["Ga", 0.1676, 0.8355, 0.5886], ["Ga", 0.9939, 0.0012, 0.5855], ["Ga", 0.1637, 0.3338, 0.5863], ["Ga", 0.3302, 0.6652, 0.5886], ["Ga", 0.3329, 0.1702, 0.5868], ["Ga", 0.5049, 0.5097, 0.5868], ["Ga", 0.6662, 0.8385, 0.59], ["Ga", 0.4991, 0.0078, 0.5905], ["Ga", 0.6665, 0.3381, 0.5898], ["Ga", 0.8391, 0.6736, 0.5906], ["Ga", 0.8323, 0.1726, 0.589], ["N", 0.1656, 0.668, 0.5752], ["N", 0.3326, 0.0033, 0.5754], ["N", 0.1658, 0.168, 0.5744], ["N", 0.3341, 0.5019, 0.5744], ["N", 0.4969, 0.837, 0.5771], ["N", 0.5014, 0.3385, 0.5754], ["N", 0.6731, 0.6752, 0.576], ["N", 0.8272, 0.0041, 0.5741], ["N", 0.6641, 0.1711, 0.5757], ["N", 0.8321, 0.5036, 0.5761], ["N", 0.0014, 0.836, 0.5749], ["N", 0.999, 0.3368, 0.5746], ["Ga", 0.1664, 0.6665, 0.5343], ["Ga", 0.3334, 0.9997, 0.5343], ["Ga", 0.1667, 0.1667, 0.5335], ["Ga", 0.3335, 0.5006, 0.5337], ["Ga", 0.4999, 0.8342, 0.5351], ["Ga", 0.501, 0.3341, 0.5341], ["Ga", 0.6689, 0.6689, 0.5346], ["Ga", 0.8316, 0.0005, 0.5338], ["Ga", 0.6662, 0.1671, 0.5347], ["Ga", 0.8331, 0.5005, 0.5348], ["Ga", 0.0, 0.8327, 0.5341], ["Ga", 0.9991, 0.3336, 0.5339], ["N", 0.0, 0.5, 0.5208], ["N", 0.1667, 0.8333, 0.5208], ["N", 0.0, 0.0, 0.5208], ["N", 0.1667, 0.3333, 0.5208], ["N", 0.3333, 0.6667, 0.5208], ["N", 0.3333, 0.1667, 0.5208], ["N", 0.5, 0.5, 0.5208], ["N", 0.6667, 0.8333, 0.5208], ["N", 0.5, 0.0, 0.5208], ["N", 0.6667, 0.3333, 0.5208], ["N", 0.8333, 0.6667, 0.5208], ["N", 0.8333, 0.1667, 0.5208], ["Ga", 0.0, 0.5, 0.4797], ["Ga", 0.1667, 0.8333, 0.4797], ["Ga", 0.0, 0.0, 0.4797], ["Ga", 0.1667, 0.3333, 0.4797], ["Ga", 0.3333, 0.6667, 0.4797], ["Ga", 0.3333, 0.1667, 0.4797], ["Ga", 0.5, 0.5, 0.4797], ["Ga", 0.6667, 0.8333, 0.4797], ["Ga", 0.5, 0.0, 0.4797], ["Ga", 0.6667, 0.3333, 0.4797], ["Ga", 0.8333, 0.6667, 0.4797], ["Ga", 0.8333, 0.1667, 0.4797], ["N", 0.1667, 0.6667, 0.4663], ["N", 0.3333, 1.0, 0.4663], ["N", 0.1667, 0.1667, 0.4663], ["N", 0.3333, 0.5, 0.4663], ["N", 0.5, 0.8333, 0.4663], ["N", 0.5, 0.3333, 0.4663], ["N", 0.6667, 0.6667, 0.4663], ["N", 0.8333, 1.0, 0.4663], ["N", 0.6667, 0.1667, 0.4663], ["N", 0.8333, 0.5, 0.4663], ["N", 0.0, 0.8333, 0.4663], ["N", 1.0, 0.3333, 0.4663], ["Ga", 0.1667, 0.6667, 0.4252], ["Ga", 0.3333, 1.0, 0.4252], ["Ga", 0.1667, 0.1667, 0.4252], ["Ga", 0.3333, 0.5, 0.4252], ["Ga", 0.5, 0.8333, 0.4252], ["Ga", 0.5, 0.3333, 0.4252], ["Ga", 0.6667, 0.6667, 0.4252], ["Ga", 0.8333, 1.0, 0.4252], ["Ga", 0.6667, 0.1667, 0.4252], ["Ga", 0.8333, 0.5, 0.4252], ["Ga", 0.0, 0.8333, 0.4252], ["Ga", 1.0, 0.3333, 0.4252], ["N", 0.0, 0.5, 0.4118], ["N", 0.1667, 0.8333, 0.4118], ["N", 0.0, 0.0, 0.4118], ["N", 0.1667, 0.3333, 0.4118], ["N", 0.3333, 0.6667, 0.4118], ["N", 0.3333, 0.1667, 0.4118], ["N", 0.5, 0.5, 0.4118], ["N", 0.6667, 0.8333, 0.4118], ["N", 0.5, 0.0, 0.4118], ["N", 0.6667, 0.3333, 0.4118], ["N", 0.8333, 0.6667, 0.4118], ["N", 0.8333, 0.1667, 0.4118], ["Ga", 0.0, 0.5, 0.3707], ["Ga", 0.1667, 0.8333, 0.3707], ["Ga", 0.0, 0.0, 0.3707], ["Ga", 0.1667, 0.3333, 0.3707], ["Ga", 0.3333, 0.6667, 0.3707], ["Ga", 0.3333, 0.1667, 0.3707], ["Ga", 0.5, 0.5, 0.3707], ["Ga", 0.6667, 0.8333, 0.3707], ["Ga", 0.5, 0.0, 0.3707], ["Ga", 0.6667, 0.3333, 0.3707], ["Ga", 0.8333, 0.6667, 0.3707], ["Ga", 0.8333, 0.1667, 0.3707], ["N", 0.1667, 0.6667, 0.3573], ["N", 0.3333, 1.0, 0.3573], ["N", 0.1667, 0.1667, 0.3573], ["N", 0.3333, 0.5, 0.3573], ["N", 0.5, 0.8333, 0.3573], ["N", 0.5, 0.3333, 0.3573], ["N", 0.6667, 0.6667, 0.3573], ["N", 0.8333, 1.0, 0.3573], ["N", 0.6667, 0.1667, 0.3573], ["N", 0.8333, 0.5, 0.3573], ["N", 0.0, 0.8333, 0.3573], ["N", 1.0, 0.3333, 0.3573], ["H", 0.3333, 1.0, 0.3359], ["H", 0.1667, 0.1667, 0.3359], ["H", 0.3333, 0.5, 0.3359], ["H", 0.5, 0.8333, 0.3359], ["H", 0.6667, 0.6667, 0.3359], ["H", 0.6667, 0.1667, 0.3359], ["H", 0.8333, 0.5, 0.3359], ["H", 0.0, 0.8333, 0.3359], ["H", 1.0, 0.3333, 0.3359], ["Ga", 0.9926, 0.4904, 0.0021], ["Ga", 0.1654, 0.8295, 0.0071], ["Ga", 0.9929, 0.9923, 0.9987], ["Ga", 0.1642, 0.3326, 0.9984], ["Ga", 0.3353, 0.6687, 0.9988], ["Ga", 0.3322, 0.1651, 0.9975], ["Ga", 0.4998, 0.4963, 0.0069], ["Ga", 0.6671, 0.8278, 0.0013], ["Ga", 0.5021, 0.9981, 0.9998], ["Ga", 0.6683, 0.3298, 0.9968], ["Ga", 0.8349, 0.6606, 0.0001], ["Ga", 0.8343, 0.1618, 0.9996], ["N", 0.1638, 0.6609, 0.0139], ["N", 0.3334, 0.9985, 0.0129], ["N", 0.1644, 0.1635, 0.0113], ["N", 0.3332, 0.4996, 0.0131], ["N", 0.4994, 0.8307, 0.0137], ["N", 0.5008, 0.3288, 0.0128], ["N", 0.6687, 0.6616, 0.0142], ["N", 0.8322, 0.995, 0.0146], ["N", 0.6678, 0.1665, 0.013], ["N", 0.8282, 0.4937, 0.0141], ["N", 0.9982, 0.8291, 0.0141], ["N", 0.9991, 0.3274, 0.0143], ["Ga", 0.1664, 0.6646, 0.0553], ["Ga", 0.3354, 0.0019, 0.0548], ["Ga", 0.1662, 0.1662, 0.0531], ["Ga", 0.3315, 0.4997, 0.0548], ["Ga", 0.5, 0.8334, 0.0544], ["Ga", 0.5008, 0.331, 0.0546], ["Ga", 0.6684, 0.6676, 0.0555], ["Ga", 0.8337, 0.0002, 0.0547], ["Ga", 0.6679, 0.1676, 0.0538], ["Ga", 0.8318, 0.4986, 0.0545], ["Ga", 0.9983, 0.8334, 0.0553], ["Ga", 0.9996, 0.3315, 0.0547], ["N", 0.0, 0.5, 0.0679], ["N", 0.1667, 0.8333, 0.0679], ["N", 0.0, 0.0, 0.0679], ["N", 0.1667, 0.3333, 0.0679], ["N", 0.3333, 0.6667, 0.0679], ["N", 0.3333, 0.1667, 0.0679], ["N", 0.5, 0.5, 0.0679], ["N", 0.6667, 0.8333, 0.0679], ["N", 0.5, 0.0, 0.0679], ["N", 0.6667, 0.3333, 0.0679], ["N", 0.8333, 0.6667, 0.0679], ["N", 0.8333, 0.1667, 0.0679], ["Ga", 0.0, 0.5, 0.109], ["Ga", 0.1667, 0.8333, 0.109], ["Ga", 0.0, 0.0, 0.109], ["Ga", 0.1667, 0.3333, 0.109], ["Ga", 0.3333, 0.6667, 0.109], ["Ga", 0.3333, 0.1667, 0.109], ["Ga", 0.5, 0.5, 0.109], ["Ga", 0.6667, 0.8333, 0.109], ["Ga", 0.5, 0.0, 0.109], ["Ga", 0.6667, 0.3333, 0.109], ["Ga", 0.8333, 0.6667, 0.109], ["Ga", 0.8333, 0.1667, 0.109], ["N", 0.1667, 0.6667, 0.1224], ["N", 0.3333, 1.0, 0.1224], ["N", 0.1667, 0.1667, 0.1224], ["N", 0.3333, 0.5, 0.1224], ["N", 0.5, 0.8333, 0.1224], ["N", 0.5, 0.3333, 0.1224], ["N", 0.6667, 0.6667, 0.1224], ["N", 0.8333, 1.0, 0.1224], ["N", 0.6667, 0.1667, 0.1224], ["N", 0.8333, 0.5, 0.1224], ["N", 0.0, 0.8333, 0.1224], ["N", 1.0, 0.3333, 0.1224], ["Ga", 0.1667, 0.6667, 0.1635], ["Ga", 0.3333, 1.0, 0.1635], ["Ga", 0.1667, 0.1667, 0.1635], ["Ga", 0.3333, 0.5, 0.1635], ["Ga", 0.5, 0.8333, 0.1635], ["Ga", 0.5, 0.3333, 0.1635], ["Ga", 0.6667, 0.6667, 0.1635], ["Ga", 0.8333, 1.0, 0.1635], ["Ga", 0.6667, 0.1667, 0.1635], ["Ga", 0.8333, 0.5, 0.1635], ["Ga", 0.0, 0.8333, 0.1635], ["Ga", 1.0, 0.3333, 0.1635], ["N", 0.0, 0.5, 0.1769], ["N", 0.1667, 0.8333, 0.1769], ["N", 0.0, 0.0, 0.1769], ["N", 0.1667, 0.3333, 0.1769], ["N", 0.3333, 0.6667, 0.1769], ["N", 0.3333, 0.1667, 0.1769], ["N", 0.5, 0.5, 0.1769], ["N", 0.6667, 0.8333, 0.1769], ["N", 0.5, 0.0, 0.1769], ["N", 0.6667, 0.3333, 0.1769], ["N", 0.8333, 0.6667, 0.1769], ["N", 0.8333, 0.1667, 0.1769], ["Ga", 0.0, 0.5, 0.218], ["Ga", 0.1667, 0.8333, 0.218], ["Ga", 0.0, 0.0, 0.218], ["Ga", 0.1667, 0.3333, 0.218], ["Ga", 0.3333, 0.6667, 0.218], ["Ga", 0.3333, 0.1667, 0.218], ["Ga", 0.5, 0.5, 0.218], ["Ga", 0.6667, 0.8333, 0.218], ["Ga", 0.5, 0.0, 0.218], ["Ga", 0.6667, 0.3333, 0.218], ["Ga", 0.8333, 0.6667, 0.218], ["Ga", 0.8333, 0.1667, 0.218], ["N", 0.1667, 0.6667, 0.2314], ["N", 0.3333, 1.0, 0.2314], ["N", 0.1667, 0.1667, 0.2314], ["N", 0.3333, 0.5, 0.2314], ["N", 0.5, 0.8333, 0.2314], ["N", 0.5, 0.3333, 0.2314], ["N", 0.6667, 0.6667, 0.2314], ["N", 0.8333, 1.0, 0.2314], ["N", 0.6667, 0.1667, 0.2314], ["N", 0.8333, 0.5, 0.2314], ["N", 0.0, 0.8333, 0.2314], ["N", 1.0, 0.3333, 0.2314], ["H", 0.3333, 1.0, 0.2528], ["H", 0.1667, 0.1667, 0.2528], ["H", 0.3333, 0.5, 0.2528], ["H", 0.5, 0.8333, 0.2528], ["H", 0.6667, 0.6667, 0.2528], ["H", 0.6667, 0.1667, 0.2528], ["H", 0.8333, 0.5, 0.2528], ["H", 0.0, 0.8333, 0.2528], ["H", 1.0, 0.3333, 0.2528], ["O", 0.1737, 0.3371, 0.6256], ["O", 0.3412, 0.1914, 0.6271], ["O", 0.2245, 0.2224, 0.7227], ["Hf", 0.0998, 0.0866, 0.7507], ["O", 0.6672, 0.696, 0.7724], ["Hf", 0.1861, 0.9213, 0.8884], ["O", 0.9531, 0.7672, 0.7951], ["O", 0.0426, 0.6121, 0.921], ["Hf", 0.0529, 0.1088, 0.8579], ["O", 0.6157, 0.4751, 0.7307], ["O", 0.6737, 0.3353, 0.9575], ["O", 0.7065, 0.6486, 0.848], ["Hf", 0.8435, 0.805, 0.933], ["O", 0.9735, 0.9543, 0.9615], ["Hf", 0.4904, 0.1777, 0.6548], ["O", 0.8362, 0.3153, 0.732], ["Hf", 0.2237, 0.5771, 0.7649], ["O", 0.8658, 0.9456, 0.8334], ["Hf", 0.6135, 0.0677, 0.7127], ["O", 0.3227, 0.5191, 0.7946], ["Hf", 0.8302, 0.949, 0.7096], ["N", 0.9548, 0.1291, 0.7328], ["O", 0.0664, 0.9261, 0.8528], ["O", 0.6537, 0.2038, 0.6795], ["O", 0.1641, 0.4775, 0.9025], ["O", 0.3112, 0.6721, 0.9615], ["O", 0.1908, 0.7543, 0.8733], ["Hf", 0.0692, 0.7575, 0.7646], ["O", 0.9858, 0.3529, 0.6797], ["O", 0.3571, 0.1783, 0.96], ["O", 0.5106, 0.2811, 0.9016], ["O", 0.0465, 0.4297, 0.789], ["O", 0.1659, 0.8289, 0.6274], ["Hf", 0.7684, 0.0469, 0.8203], ["Hf", 0.0797, 0.2558, 0.7005], ["Hf", 0.0621, 0.5507, 0.8797], ["O", 0.1632, 0.3606, 0.9606], ["O", 0.2024, 0.726, 0.7874], ["O", 0.6678, 0.8111, 0.9634], ["Hf", 0.7979, 0.1946, 0.8864], ["O", 0.3149, 0.6371, 0.6275], ["Sr", 0.4662, 0.8341, 0.6556], ["O", 0.9126, 0.6006, 0.8512], ["O", 0.3283, 0.9901, 0.9176], ["O", 0.4762, 0.3486, 0.6728], ["Hf", 0.0086, 0.5209, 0.7121], ["Hf", 0.6887, 0.3597, 0.7473], ["O", 0.9685, 0.9986, 0.623], ["Hf", 0.7735, 0.6721, 0.7403], ["Sr", 0.3332, 0.823, 0.8326], ["Hf", 0.1568, 0.4902, 0.6492], ["O", 0.9714, 0.2129, 0.833], ["N", 0.976, 0.066, 0.6797], ["Hf", 0.0227, 0.6776, 0.6515], ["Hf", 0.723, 0.4986, 0.8725], ["O", 0.5777, 0.8833, 0.8049], ["N", 0.1185, 0.4295, 0.7331], ["Hf", 0.1522, 0.5223, 0.9418], ["Sr", 0.1175, 0.1564, 0.9316], ["O", 0.6789, 0.399, 0.7857], ["Hf", 0.8249, 0.3332, 0.652], ["Sr", 0.8201, 0.3745, 0.8198], ["O", 0.8437, 0.6514, 0.9618], ["Sr", 0.5459, 0.4949, 0.8097], ["Sr", 0.6881, 0.575, 0.6637], ["Hf", 0.2476, 0.8928, 0.7089], ["N", 0.9027, 0.589, 0.743], ["O", 0.2068, 0.134, 0.8867], ["O", 0.6775, 0.955, 0.7384], ["O", 0.7607, 0.9094, 0.9144], ["O", 0.4339, 0.902, 0.7046], ["O", 0.1923, 0.9517, 0.746], ["O", 0.8715, 0.516, 0.6793], ["O", 0.5099, 0.5221, 0.6261], ["O", 0.6663, 0.8516, 0.6291], ["Hf", 0.3559, 0.3672, 0.6442], ["O", 0.8338, 0.1299, 0.9619], ["O", 0.4868, 0.0306, 0.6292], ["O", 0.1609, 0.6307, 0.6777], ["O", 0.9609, 0.1589, 0.8887], ["O", 0.5217, 0.011, 0.9617], ["O", 0.242, 0.2704, 0.84], ["O", 0.6639, 0.3384, 0.6302], ["O", 0.7029, 0.1225, 0.8498], ["O", 0.7228, 0.7333, 0.7047], ["O", 0.415, 0.6726, 0.7467], ["O", 0.3543, 0.0315, 0.8571], ["Sr", 0.4049, 0.466, 0.719], ["O", 0.9294, 0.8828, 0.7416], ["Hf", 0.5786, 0.8087, 0.767], ["Hf", 0.4033, 0.2223, 0.8653], ["N", 0.8318, 0.1851, 0.6286], ["O", 0.1717, 0.7018, 0.7324], ["O", 0.5489, 0.1607, 0.7387], ["O", 0.6474, 0.1042, 0.9139], ["N", 0.8413, 0.3958, 0.8904], ["Hf", 0.8412, 0.5002, 0.9352], ["Hf", 0.9542, 0.27, 0.7603], ["Hf", 0.4882, 0.1516, 0.9342], ["O", 0.0965, 0.2077, 0.781], ["O", 0.7009, 0.9796, 0.6828], ["O", 0.1375, 0.5049, 0.8442], ["O", 0.9707, 0.4671, 0.9641], ["N", 0.9963, 0.4978, 0.6292], ["N", 0.5818, 0.3587, 0.8458], ["Hf", 0.1572, 0.3764, 0.8187], ["O", 0.0746, 0.8134, 0.6858], ["O", 0.3377, 0.0537, 0.6815], ["Sr", 0.134, 0.0067, 0.6532], ["O", 0.8667, 0.6795, 0.6297], ["Hf", 0.8996, 0.7733, 0.8343], ["Hf", 0.8321, 0.0225, 0.6458], ["Hf", 0.6777, 0.9788, 0.9428], ["O", 0.7593, 0.5993, 0.9113], ["O", 0.2607, 0.4131, 0.6768], ["O", 0.7947, 0.1702, 0.7879], ["O", 0.0115, 0.877, 0.9101]]}, "structure_after_r2scan": {"lattice_angstrom": [[9.567, 5.524, 0.0], [-9.567, 5.524, 0.0], [0.0, 0.0, 47.659]], "sites_fractional": [["Ga", 0.0005, 0.5005, 0.5894], ["Ga", 0.168, 0.834, 0.5887], ["Ga", 0.9953, 0.9995, 0.5858], ["Ga", 0.1654, 0.3332, 0.5866], ["Ga", 0.3313, 0.6645, 0.5886], ["Ga", 0.3338, 0.1684, 0.5869], ["Ga", 0.5056, 0.5079, 0.5872], ["Ga", 0.6671, 0.8368, 0.5899], ["Ga", 0.5004, 0.0059, 0.59], ["Ga", 0.6683, 0.3363, 0.59], ["Ga", 0.8398, 0.6715, 0.5909], ["Ga", 0.8336, 0.1711, 0.5891], ["N", 0.1667, 0.6669, 0.5751], ["N", 0.3334, 0.0019, 0.5752], ["N", 0.1669, 0.167, 0.5745], ["N", 0.3356, 0.5012, 0.5745], ["N", 0.4981, 0.8355, 0.5767], ["N", 0.5025, 0.3371, 0.5756], ["N", 0.6737, 0.6733, 0.5761], ["N", 0.8288, 0.0027, 0.5742], ["N", 0.6659, 0.1702, 0.5755], ["N", 0.8335, 0.5022, 0.5762], ["N", 0.0017, 0.8341, 0.5749], ["N", 0.0008, 0.3356, 0.5746], ["Ga", 0.1664, 0.6663, 0.5345], ["Ga", 0.3334, 0.9997, 0.5343], ["Ga", 0.1667, 0.1668, 0.5337], ["Ga", 0.3337, 0.5005, 0.5339], ["Ga", 0.4999, 0.834, 0.5352], ["Ga", 0.5012, 0.334, 0.5344], ["Ga", 0.669, 0.6687, 0.5348], ["Ga", 0.8318, 0.0005, 0.534], ["Ga", 0.6665, 0.1672, 0.5347], ["Ga", 0.8333, 0.5004, 0.535], ["Ga", 1.0, 0.8325, 0.5343], ["Ga", 0.9995, 0.3336, 0.5341], ["N", 0.0, 0.5, 0.5208], ["N", 0.1667, 0.8333, 0.5208], ["N", 0.0, 0.0, 0.5208], ["N", 0.1667, 0.3333, 0.5208], ["N", 0.3333, 0.6667, 0.5208], ["N", 0.3333, 0.1667, 0.5208], ["N", 0.5, 0.5, 0.5208], ["N", 0.6667, 0.8333, 0.5208], ["N", 0.5, 0.0, 0.5208], ["N", 0.6667, 0.3333, 0.5208], ["N", 0.8333, 0.6667, 0.5208], ["N", 0.8333, 0.1667, 0.5208], ["Ga", 0.0, 0.5, 0.4797], ["Ga", 0.1667, 0.8333, 0.4797], ["Ga", 0.0, 0.0, 0.4797], ["Ga", 0.1667, 0.3333, 0.4797], ["Ga", 0.3333, 0.6667, 0.4797], ["Ga", 0.3333, 0.1667, 0.4797], ["Ga", 0.5, 0.5, 0.4797], ["Ga", 0.6667, 0.8333, 0.4797], ["Ga", 0.5, 0.0, 0.4797], ["Ga", 0.6667, 0.3333, 0.4797], ["Ga", 0.8333, 0.6667, 0.4797], ["Ga", 0.8333, 0.1667, 0.4797], ["N", 0.1667, 0.6667, 0.4663], ["N", 0.3333, 1.0, 0.4663], ["N", 0.1667, 0.1667, 0.4663], ["N", 0.3333, 0.5, 0.4663], ["N", 0.5, 0.8333, 0.4663], ["N", 0.5, 0.3333, 0.4663], ["N", 0.6667, 0.6667, 0.4663], ["N", 0.8333, 1.0, 0.4663], ["N", 0.6667, 0.1667, 0.4663], ["N", 0.8333, 0.5, 0.4663], ["N", 0.0, 0.8333, 0.4663], ["N", 1.0, 0.3333, 0.4663], ["Ga", 0.1667, 0.6667, 0.4252], ["Ga", 0.3333, 1.0, 0.4252], ["Ga", 0.1667, 0.1667, 0.4252], ["Ga", 0.3333, 0.5, 0.4252], ["Ga", 0.5, 0.8333, 0.4252], ["Ga", 0.5, 0.3333, 0.4252], ["Ga", 0.6667, 0.6667, 0.4252], ["Ga", 0.8333, 1.0, 0.4252], ["Ga", 0.6667, 0.1667, 0.4252], ["Ga", 0.8333, 0.5, 0.4252], ["Ga", 0.0, 0.8333, 0.4252], ["Ga", 1.0, 0.3333, 0.4252], ["N", 0.0, 0.5, 0.4118], ["N", 0.1667, 0.8333, 0.4118], ["N", 0.0, 0.0, 0.4118], ["N", 0.1667, 0.3333, 0.4118], ["N", 0.3333, 0.6667, 0.4118], ["N", 0.3333, 0.1667, 0.4118], ["N", 0.5, 0.5, 0.4118], ["N", 0.6667, 0.8333, 0.4118], ["N", 0.5, 0.0, 0.4118], ["N", 0.6667, 0.3333, 0.4118], ["N", 0.8333, 0.6667, 0.4118], ["N", 0.8333, 0.1667, 0.4118], ["Ga", 0.0, 0.5, 0.3707], ["Ga", 0.1667, 0.8333, 0.3707], ["Ga", 0.0, 0.0, 0.3707], ["Ga", 0.1667, 0.3333, 0.3707], ["Ga", 0.3333, 0.6667, 0.3707], ["Ga", 0.3333, 0.1667, 0.3707], ["Ga", 0.5, 0.5, 0.3707], ["Ga", 0.6667, 0.8333, 0.3707], ["Ga", 0.5, 0.0, 0.3707], ["Ga", 0.6667, 0.3333, 0.3707], ["Ga", 0.8333, 0.6667, 0.3707], ["Ga", 0.8333, 0.1667, 0.3707], ["N", 0.1667, 0.6667, 0.3573], ["N", 0.3333, 1.0, 0.3573], ["N", 0.1667, 0.1667, 0.3573], ["N", 0.3333, 0.5, 0.3573], ["N", 0.5, 0.8333, 0.3573], ["N", 0.5, 0.3333, 0.3573], ["N", 0.6667, 0.6667, 0.3573], ["N", 0.8333, 1.0, 0.3573], ["N", 0.6667, 0.1667, 0.3573], ["N", 0.8333, 0.5, 0.3573], ["N", 0.0, 0.8333, 0.3573], ["N", 1.0, 0.3333, 0.3573], ["H", 0.3333, 1.0, 0.3359], ["H", 0.1667, 0.1667, 0.3359], ["H", 0.3333, 0.5, 0.3359], ["H", 0.5, 0.8333, 0.3359], ["H", 0.6667, 0.6667, 0.3359], ["H", 0.6667, 0.1667, 0.3359], ["H", 0.8333, 0.5, 0.3359], ["H", 0.0, 0.8333, 0.3359], ["H", 1.0, 0.3333, 0.3359], ["Ga", 0.9933, 0.4915, 0.0018], ["Ga", 0.1662, 0.8311, 0.0062], ["Ga", 0.9935, 0.9937, 0.9984], ["Ga", 0.1648, 0.3344, 0.9982], ["Ga", 0.3366, 0.6705, 0.9986], ["Ga", 0.3336, 0.1669, 0.9972], ["Ga", 0.5005, 0.498, 0.0063], ["Ga", 0.6673, 0.8293, 0.001], ["Ga", 0.5028, 0.9999, 0.9996], ["Ga", 0.6697, 0.3316, 0.9968], ["Ga", 0.8358, 0.6625, 0.9999], ["Ga", 0.8347, 0.1628, 0.9993], ["N", 0.1645, 0.6625, 0.0137], ["N", 0.3341, 0.0001, 0.0128], ["N", 0.1654, 0.1651, 0.0112], ["N", 0.3341, 0.501, 0.013], ["N", 0.5001, 0.8326, 0.0137], ["N", 0.5019, 0.3308, 0.0127], ["N", 0.6694, 0.6632, 0.0141], ["N", 0.8327, 0.9963, 0.0144], ["N", 0.669, 0.1681, 0.013], ["N", 0.8295, 0.4955, 0.014], ["N", 0.9994, 0.8309, 0.014], ["N", 0.9994, 0.3285, 0.0141], ["Ga", 0.1663, 0.6648, 0.0549], ["Ga", 0.3353, 0.0018, 0.0545], ["Ga", 0.1662, 0.1664, 0.0529], ["Ga", 0.3316, 0.4999, 0.0545], ["Ga", 0.5001, 0.8336, 0.0542], ["Ga", 0.501, 0.3313, 0.0543], ["Ga", 0.6684, 0.6677, 0.0552], ["Ga", 0.8337, 0.0004, 0.0544], ["Ga", 0.668, 0.1677, 0.0537], ["Ga", 0.8319, 0.4987, 0.0543], ["Ga", 0.9986, 0.8335, 0.055], ["Ga", 0.9994, 0.3315, 0.0544], ["N", 0.0, 0.5, 0.0679], ["N", 0.1667, 0.8333, 0.0679], ["N", 0.0, 0.0, 0.0679], ["N", 0.1667, 0.3333, 0.0679], ["N", 0.3333, 0.6667, 0.0679], ["N", 0.3333, 0.1667, 0.0679], ["N", 0.5, 0.5, 0.0679], ["N", 0.6667, 0.8333, 0.0679], ["N", 0.5, 0.0, 0.0679], ["N", 0.6667, 0.3333, 0.0679], ["N", 0.8333, 0.6667, 0.0679], ["N", 0.8333, 0.1667, 0.0679], ["Ga", 0.0, 0.5, 0.109], ["Ga", 0.1667, 0.8333, 0.109], ["Ga", 0.0, 0.0, 0.109], ["Ga", 0.1667, 0.3333, 0.109], ["Ga", 0.3333, 0.6667, 0.109], ["Ga", 0.3333, 0.1667, 0.109], ["Ga", 0.5, 0.5, 0.109], ["Ga", 0.6667, 0.8333, 0.109], ["Ga", 0.5, 0.0, 0.109], ["Ga", 0.6667, 0.3333, 0.109], ["Ga", 0.8333, 0.6667, 0.109], ["Ga", 0.8333, 0.1667, 0.109], ["N", 0.1667, 0.6667, 0.1224], ["N", 0.3333, 1.0, 0.1224], ["N", 0.1667, 0.1667, 0.1224], ["N", 0.3333, 0.5, 0.1224], ["N", 0.5, 0.8333, 0.1224], ["N", 0.5, 0.3333, 0.1224], ["N", 0.6667, 0.6667, 0.1224], ["N", 0.8333, 1.0, 0.1224], ["N", 0.6667, 0.1667, 0.1224], ["N", 0.8333, 0.5, 0.1224], ["N", 0.0, 0.8333, 0.1224], ["N", 1.0, 0.3333, 0.1224], ["Ga", 0.1667, 0.6667, 0.1635], ["Ga", 0.3333, 1.0, 0.1635], ["Ga", 0.1667, 0.1667, 0.1635], ["Ga", 0.3333, 0.5, 0.1635], ["Ga", 0.5, 0.8333, 0.1635], ["Ga", 0.5, 0.3333, 0.1635], ["Ga", 0.6667, 0.6667, 0.1635], ["Ga", 0.8333, 1.0, 0.1635], ["Ga", 0.6667, 0.1667, 0.1635], ["Ga", 0.8333, 0.5, 0.1635], ["Ga", 0.0, 0.8333, 0.1635], ["Ga", 1.0, 0.3333, 0.1635], ["N", 0.0, 0.5, 0.1769], ["N", 0.1667, 0.8333, 0.1769], ["N", 0.0, 0.0, 0.1769], ["N", 0.1667, 0.3333, 0.1769], ["N", 0.3333, 0.6667, 0.1769], ["N", 0.3333, 0.1667, 0.1769], ["N", 0.5, 0.5, 0.1769], ["N", 0.6667, 0.8333, 0.1769], ["N", 0.5, 0.0, 0.1769], ["N", 0.6667, 0.3333, 0.1769], ["N", 0.8333, 0.6667, 0.1769], ["N", 0.8333, 0.1667, 0.1769], ["Ga", 0.0, 0.5, 0.218], ["Ga", 0.1667, 0.8333, 0.218], ["Ga", 0.0, 0.0, 0.218], ["Ga", 0.1667, 0.3333, 0.218], ["Ga", 0.3333, 0.6667, 0.218], ["Ga", 0.3333, 0.1667, 0.218], ["Ga", 0.5, 0.5, 0.218], ["Ga", 0.6667, 0.8333, 0.218], ["Ga", 0.5, 0.0, 0.218], ["Ga", 0.6667, 0.3333, 0.218], ["Ga", 0.8333, 0.6667, 0.218], ["Ga", 0.8333, 0.1667, 0.218], ["N", 0.1667, 0.6667, 0.2314], ["N", 0.3333, 1.0, 0.2314], ["N", 0.1667, 0.1667, 0.2314], ["N", 0.3333, 0.5, 0.2314], ["N", 0.5, 0.8333, 0.2314], ["N", 0.5, 0.3333, 0.2314], ["N", 0.6667, 0.6667, 0.2314], ["N", 0.8333, 1.0, 0.2314], ["N", 0.6667, 0.1667, 0.2314], ["N", 0.8333, 0.5, 0.2314], ["N", 0.0, 0.8333, 0.2314], ["N", 1.0, 0.3333, 0.2314], ["H", 0.3333, 1.0, 0.2528], ["H", 0.1667, 0.1667, 0.2528], ["H", 0.3333, 0.5, 0.2528], ["H", 0.5, 0.8333, 0.2528], ["H", 0.6667, 0.6667, 0.2528], ["H", 0.6667, 0.1667, 0.2528], ["H", 0.8333, 0.5, 0.2528], ["H", 0.0, 0.8333, 0.2528], ["H", 1.0, 0.3333, 0.2528], ["O", 0.1801, 0.3391, 0.6256], ["O", 0.3421, 0.1871, 0.6269], ["O", 0.2302, 0.2201, 0.7224], ["Hf", 0.1065, 0.0848, 0.7507], ["O", 0.6661, 0.6926, 0.7722], ["Hf", 0.1877, 0.9221, 0.8886], ["O", 0.9516, 0.7595, 0.7958], ["O", 0.0465, 0.6193, 0.9213], ["Hf", 0.0522, 0.1037, 0.8582], ["O", 0.6179, 0.4714, 0.73], ["O", 0.675, 0.3379, 0.9577], ["O", 0.7052, 0.6438, 0.8486], ["Hf", 0.8424, 0.8053, 0.9325], ["O", 0.9725, 0.9571, 0.9613], ["Hf", 0.4935, 0.1722, 0.6547], ["O", 0.8417, 0.3121, 0.732], ["Hf", 0.2242, 0.5759, 0.7659], ["O", 0.8621, 0.9382, 0.8346], ["Hf", 0.6169, 0.0621, 0.7131], ["O", 0.3239, 0.515, 0.795], ["Hf", 0.8353, 0.9451, 0.7098], ["N", 0.9602, 0.1243, 0.7329], ["O", 0.0676, 0.9227, 0.8531], ["O", 0.6561, 0.1958, 0.679], ["O", 0.1676, 0.4827, 0.9028], ["O", 0.3152, 0.6756, 0.9612], ["O", 0.1955, 0.7576, 0.8724], ["Hf", 0.0693, 0.7564, 0.7646], ["O", 0.9915, 0.3519, 0.6796], ["O", 0.3587, 0.1819, 0.9598], ["O", 0.5166, 0.2908, 0.9015], ["O", 0.049, 0.4248, 0.7893], ["O", 0.1637, 0.8255, 0.6272], ["Hf", 0.771, 0.0452, 0.821], ["Hf", 0.0846, 0.254, 0.7009], ["Hf", 0.0635, 0.555, 0.8796], ["O", 0.1638, 0.3634, 0.9606], ["O", 0.203, 0.7262, 0.7876], ["O", 0.6629, 0.8102, 0.9634], ["Hf", 0.7999, 0.1971, 0.8872], ["O", 0.3171, 0.6389, 0.6273], ["Sr", 0.4691, 0.8337, 0.6561], ["O", 0.9118, 0.5967, 0.8523], ["O", 0.3331, 0.9954, 0.9175], ["O", 0.4784, 0.3392, 0.6725], ["Hf", 0.0107, 0.516, 0.7125], ["Hf", 0.6926, 0.3572, 0.7468], ["O", 0.9709, 0.9942, 0.6232], ["Hf", 0.7748, 0.6681, 0.7405], ["Sr", 0.3436, 0.8401, 0.8318], ["Hf", 0.1637, 0.4917, 0.6499], ["O", 0.9766, 0.2027, 0.8314], ["N", 0.9797, 0.0651, 0.6797], ["Hf", 0.023, 0.6742, 0.6516], ["Hf", 0.7167, 0.4932, 0.8732], ["O", 0.5793, 0.8834, 0.8055], ["N", 0.1239, 0.4277, 0.7333], ["Hf", 0.1546, 0.5266, 0.9417], ["Sr", 0.1167, 0.1591, 0.9313], ["O", 0.6812, 0.3975, 0.785], ["Hf", 0.8287, 0.3288, 0.6524], ["Sr", 0.8231, 0.3751, 0.8196], ["O", 0.845, 0.655, 0.9619], ["Sr", 0.5471, 0.4932, 0.8097], ["Sr", 0.6894, 0.5669, 0.6651], ["Hf", 0.2491, 0.8826, 0.7088], ["N", 0.9048, 0.5844, 0.7428], ["O", 0.2052, 0.1312, 0.8873], ["O", 0.682, 0.9511, 0.7387], ["O", 0.7595, 0.9107, 0.9143], ["O", 0.4381, 0.8956, 0.7053], ["O", 0.1973, 0.9487, 0.7452], ["O", 0.8734, 0.511, 0.6791], ["O", 0.5113, 0.517, 0.6265], ["O", 0.6672, 0.85, 0.6286], ["Hf", 0.3587, 0.3624, 0.6449], ["O", 0.8313, 0.1297, 0.9617], ["O", 0.4893, 0.0266, 0.6283], ["O", 0.1661, 0.633, 0.6778], ["O", 0.9617, 0.1604, 0.8885], ["O", 0.5211, 0.0132, 0.9617], ["O", 0.2464, 0.2687, 0.8409], ["O", 0.6683, 0.334, 0.6299], ["O", 0.7122, 0.1308, 0.8498], ["O", 0.7285, 0.7296, 0.7045], ["O", 0.4159, 0.6737, 0.748], ["O", 0.3543, 0.0362, 0.857], ["Sr", 0.4039, 0.4651, 0.7216], ["O", 0.9341, 0.8765, 0.7421], ["Hf", 0.5811, 0.8084, 0.7678], ["Hf", 0.4024, 0.2264, 0.8651], ["N", 0.8354, 0.1817, 0.6285], ["O", 0.1715, 0.6964, 0.7328], ["O", 0.5536, 0.1572, 0.7385], ["O", 0.645, 0.1036, 0.9136], ["N", 0.8423, 0.3978, 0.8922], ["Hf", 0.8441, 0.503, 0.9349], ["Hf", 0.9587, 0.2655, 0.7605], ["Hf", 0.492, 0.1575, 0.9337], ["O", 0.1077, 0.2082, 0.7806], ["O", 0.7051, 0.9747, 0.6829], ["O", 0.1238, 0.4906, 0.8449], ["O", 0.9716, 0.4686, 0.9639], ["N", 0.0008, 0.4947, 0.6294], ["N", 0.5831, 0.3554, 0.8453], ["Hf", 0.1592, 0.3725, 0.8192], ["O", 0.0755, 0.8097, 0.6859], ["O", 0.3423, 0.0405, 0.6803], ["Sr", 0.1368, 0.004, 0.6542], ["O", 0.8654, 0.6731, 0.6297], ["Hf", 0.8991, 0.7686, 0.8351], ["Hf", 0.834, 0.0183, 0.6459], ["Hf", 0.6743, 0.9778, 0.9426], ["O", 0.7594, 0.6017, 0.9118], ["O", 0.2677, 0.414, 0.6772], ["O", 0.7977, 0.1641, 0.7878], ["O", 0.0114, 0.8772, 0.9102]]}, "definitions": "The barrier for holes is the channel's valence edge less the insulator's, and that for electrons is the insulator's conduction edge less the channel's. By our own rule, the glass's valence edge passes over one filled level for every 20 anions, which in oxides usually puts it 0.2 to 0.7 eV under the highest, and with nitrogen can put it further. Its conduction edge passes over up to as many empty levels that are spread over fewer than ten atoms.", "run_times": ["r²SCAN and HSE06 on the channel's crystal (4 atoms): 11 s on 16 vCPUs (Intel Xeon).", "melt, quench and vibrations of the glass with PET-MAD, 6 runs (95 atoms): 1,537 to 1,838 s each on 4 vCPUs (AMD EPYC).", "r²SCAN relaxation of the glass in the DFT code, 6 runs (95 atoms): 210 to 334 s each on 16 vCPUs (AMD EPYC).", "levels of the glass in the DFT code, once with HSE06 and twice with dielectric-dependent PBE0, 6 runs (95 atoms): 499 to 830 s each on 16 vCPUs (AMD EPYC, Intel Xeon).", "melt and quench of the insulator on the channel with PET-MAD, 10 runs (285 atoms): 581 to 1,818 s each on 16 vCPUs (AMD EPYC, Intel Xeon).", "r²SCAN relaxation of the stack in the DFT code, 10 runs (375 atoms): 458 to 1,048 s each on 16 vCPUs (AMD EPYC)."]}